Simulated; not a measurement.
{"formula": "Sr2Pt6BSb", "space_group": "R-3m", "property": "Bader charges", "method": {"name": "r²SCAN, with Bader's analysis of the density", "program": "our DFT code", "known_error": "In our tests on over 100 crystals, our DFT code's and VASP's mean charges of an element differed by 0.01 e in the median, and by about 0.3 e at most, in perchlorates, where our DFT code's match a calculation with all the electrons."}, "notes": ["A Bader charge is not an oxidation state: in a salt it's usually smaller, and in an alloy it also counts how the atoms share the space.", "Our own script averages the atoms' charges, and gives any maximum of the density on a bond between two like atoms of a non-metal or metalloid to those atoms.", "Electrons between the atoms, as in an electride, count as an atom's unless the density has a maximum there.", "The values leave out spin–orbit coupling."], "values": {"mean_charges_e": {"Sr": 1.44, "Pt": -0.61, "B": 0.33, "Sb": 0.46}, "mean_basin_volumes_Å3": {"Sr": 17.7, "Pt": 22.1, "B": 5.4, "Sb": 20.2}}, "structure": {"cell": {"a": 5.891, "c": 19.315}, "sites": [["Sr", "6c", 0, 0, 0.2189], ["Pt", "18h", 0.1583, 0.8417, 0.6088], ["B", "3a", 0, 0, 0], ["Sb", "3b", 0, 0, 0.5]], "relaxed_in": "r²SCAN", "starting_structure": "a calculated one from the Alexandria database"}, "ground_state": {"method": "r²SCAN", "program": "our DFT code", "energy_above_hull_meV_per_atom": 34, "magnetic_order": "none"}, "run_times": {"this_property": ["Our DFT code, r²SCAN single point with Bader charges (10 atoms, 675 k-points): 53 s on 4 vCPUs (AMD EPYC)."]}}